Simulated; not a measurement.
{"formula": "C11H13N5O4S", "space_group": "P-1", "property": "Bader charges", "method": {"name": "r²SCAN+rVV10, with Bader's analysis of the density", "program": "our DFT code", "known_error": "In our tests on over 100 crystals, our DFT code's and VASP's mean charges of an element differed by 0.01 e in the median, and by about 0.3 e at most, in perchlorates, where our DFT code's match a calculation with all the electrons."}, "notes": ["Sites are numbered by element in the order of the structure's list, and are given only where an element's atoms differ by 0.05 e or more.", "A Bader charge is not an oxidation state: in a salt it's usually smaller, and in an alloy it also counts how the atoms share the space.", "Our own script averages the atoms' charges, and gives any maximum of the density on a bond between two like atoms of a non-metal or metalloid to those atoms.", "The remaining notes are on the crystal's structure and ground state.", "In a crystal of molecules, the gap in r²SCAN+rVV10 was typically 35 to 45% narrower than by G₀W₀ in our tests."], "values": {"mean_charges_e": {"C": 0.58, "H": 0.17, "O": -1.27, "N": -1.29, "S": 3.03}, "charges_of_unlike_sites_e": {"C1": 1.82, "C2": -0.21, "C3": 0.0, "C4": -0.02, "C5": 1.66, "C6": -0.01, "C7": 0.42, "C8": -0.02, "C9": 1.82, "C10": 0.41, "C11": 0.51, "H1": 0.07, "H2": 0.11, "H3": 0.06, "H4": 0.07, "H5": 0.07, "H6": 0.06, "H7": 0.09, "H8": 0.08, "H9": 0.07, "H10": 0.5, "H11": 0.06, "H12": 0.47, "H13": 0.46, "O1": -1.16, "O2": -1.39, "O3": -1.39, "O4": -1.16, "N1": -1.28, "N2": -1.27, "N3": -1.35, "N4": -1.28, "N5": -1.29}, "mean_basin_volumes_Å3": {"C": 8.7, "H": 5.6, "O": 15.6, "N": 15.3, "S": 5.9}}, "structure": {"cell": {"a": 8.064, "b": 8.334, "c": 10.539, "alpha": 96.35, "beta": 105.13, "gamma": 108.11}, "sites": [["C", "2i", 0.0154, 0.2741, 0.4879], ["C", "2i", 0.0267, 0.1745, 0.8921], ["C", "2i", 0.0574, 0.9895, 0.1917], ["C", "2i", 0.0715, 0.7543, 0.0416], ["C", "2i", 0.2074, 0.4231, 0.6894], ["C", "2i", 0.2398, 0.08, 0.2121], ["C", "2i", 0.2406, 0.973, 0.5305], ["C", "2i", 0.2546, 0.8444, 0.0628], ["C", "2i", 0.253, 0.5085, 0.5037], ["C", "2i", 0.3023, 0.5967, 0.3071], ["C", "2i", 0.3433, 0.0086, 0.1501], ["H", "2i", 0.0036, 0.6297, 0.973], ["H", "2i", 0.0213, 0.9559, 0.7595], ["H", "2i", 0.1546, 0.0246, 0.4619], ["H", "2i", 0.1712, 0.6147, 0.2708], ["H", "2i", 0.3065, 0.9081, 0.4751], ["H", "2i", 0.3067, 0.2071, 0.2773], ["H", "2i", 0.2927, 0.4694, 0.2615], ["H", "2i", 0.3328, 0.7903, 0.0131], ["H", "2i", 0.3414, 0.0736, 0.6141], ["H", "2i", 0.3849, 0.5477, 0.8725], ["H", "2i", 0.4096, 0.6955, 0.2854], ["H", "2i", 0.3969, 0.9661, 0.8491], ["H", "2i", 0.4154, 0.7924, 0.7553], ["O", "2i", 0.1324, 0.8538, 0.5923], ["O", "2i", 0.3296, 0.1777, 0.8509], ["O", "2i", 0.3481, 0.3838, 0.0483], ["O", "2i", 0.3576, 0.6212, 0.4519], ["N", "2i", 0.0586, 0.2861, 0.6199], ["N", "2i", 0.1067, 0.3793, 0.4224], ["N", "2i", 0.2596, 0.4514, 0.8277], ["N", "2i", 0.3101, 0.5399, 0.6381], ["N", "2i", 0.4769, 0.9012, 0.8285], ["S", "2i", 0.2527, 0.2884, 0.9117]], "relaxed_in": "r²SCAN+rVV10", "starting_structure": "a measured one from the Crystallography Open Database"}, "ground_state": {"method": "r²SCAN+rVV10", "program": "our DFT code", "energy_above_hull_meV_per_atom": 229, "magnetic_order": "none"}, "run_times": {"this_property": ["Our DFT code, r²SCAN+rVV10 single point with Bader charges (68 atoms, 75 k-points): 64 s on 16 vCPUs (Intel Xeon)."]}}